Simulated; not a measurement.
{"formula": "HfRhZnAl", "space_group": "F-43m", "property": "plasma frequency and Fermi velocity", "method": {"name": "r²SCAN", "program": "The DFT code and BoltzTraP2 26.3.1", "known_error": "In our tests on 28 metals, its plasma frequencies missed the measured ones by 13% in the median and were mostly too high, most of all in the magnets Fe and FeSn, at 1.7 and 2.6 times the measured."}, "notes": ["BoltzTraP2 interpolated the bands from 120 irreducible k-points. The sums over the Fermi surface are at 300 K, without spin–orbit coupling. The plasma frequency is Drude's, unscreened. All electrons are taken to have one mean free path λ, which isn't calculated. Correlations that make electrons heavier are left out."], "values": {"plasma_frequency_eV": 1.84, "rms_fermi_velocity_1e5_m_per_s": 2.32, "resistivity_times_mean_free_path_1e-16_ohm_m2": 36.7}, "structure": {"cell": {"a": 6.292}, "sites": [["Hf", "4a", 0, 0, 0], ["Rh", "4c", 0.25, 0.25, 0.25], ["Zn", "4d", 0.75, 0.75, 0.75], ["Al", "4b", 0.5, 0.5, 0.5]], "relaxed_in": "r²SCAN", "starting_structure": "a calculated one from the Alexandria database"}, "ground_state": {"method": "r²SCAN", "program": "dft", "energy_above_hull_meV_per_atom": 79, "magnetic_order": "none"}, "notes_on_the_results": {"notes": ["On their own k-mesh, these sums have 0.38 states per eV and atom at the Fermi level."]}, "run_times": {"this_property": ["r²SCAN single point with band energies, 3 runs (4 atoms, 9×9×9 k-mesh): from 10 s (bands at 320 k-points) to 16 s (bands at 120 k-points) on 4 vCPUs, summing to 38 s.", "BoltzTraP2, band interpolation and Boltzmann transport, 2 runs (4 atoms, 3 bands): 4 s (56 irreducible k-points) and 4 s (120 irreducible k-points) on 4 vCPUs (Intel Xeon).", "Together these used 3.1 vCPU-minutes."]}}